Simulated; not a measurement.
{"formula": "Y7Pd2Se2", "space_group": "Imm2", "property": "Bader charges", "method": {"name": "r²SCAN, with Bader's analysis of the density", "program": "our DFT code", "known_error": "In our tests on over 100 crystals, our DFT code's and VASP's mean charges of an element differed by 0.01 e in the median, and by about 0.3 e at most, in perchlorates, where our DFT code's match a calculation with all the electrons."}, "notes": ["Sites are numbered by element in the order of the structure's list, and are given only where an element's atoms differ by 0.05 e or more.", "A Bader charge is not an oxidation state: in a salt it's usually smaller, and in an alloy it also counts how the atoms share the space.", "Our own script averages the atoms' charges, and gives any maximum of the density on a bond between two like atoms of a non-metal or metalloid to those atoms.", "Electrons between the atoms, as in an electride, count as an atom's unless the density has a maximum there."], "caution": "The crystal's structure or ground state is in some doubt; see the notes after the results.", "structure": {"cell": {"a": 3.881, "b": 15.317, "c": 9.543}, "sites": [["Y", "2a", 0, 0, 0], ["Y", "4d", 0, 0.1195, 0.4048], ["Y", "4d", 0, 0.3151, 0.6105], ["Y", "4d", 0, 0.3651, 0.2513], ["Pd", "4d", 0, 0.2406, 0.9129], ["Se", "2a", 0, 0, 0.6523], ["Se", "2b", 0, 0.5, 0.7506]], "relaxed_in": "r²SCAN", "starting_structure": "a calculated one, made by putting other elements into a structure from the Materials Project or the Crystallography Open Database and relaxing it with the learned potential PET-OMat"}, "values": {"mean_charges_e": {"Y": 1.28, "Pd": -2.8, "Se": -1.67}, "charges_of_unlike_sites_e": {"Y1": 0.99, "Y2": 1.45, "Y3": 1.23, "Y4": 1.3}, "mean_basin_volumes_Å3": {"Y": 20.4, "Pd": 37.7, "Se": 32.9}}, "ground_state": {"method": "r²SCAN", "program": "our DFT code", "energy_above_hull_meV_per_atom": 22, "magnetic_order": "ferromagnetic", "kind_of_order_is_decided_in_this_method": false}, "notes_on_the_results": {"notes": ["The remaining notes are on the crystal's structure and ground state.", "The magnetic order is undecided, since the lowest states are too close to rank with confidence. DFT often gives a metal weak moments that the real one lacks, so this one's may not be real."]}, "run_times": {"this_property": ["Our DFT code, r²SCAN single point with Bader charges (11 atoms, 320 k-points, spin-polarised): 6.2 min on 16 vCPUs (AMD EPYC)."]}}